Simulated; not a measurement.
{"material": "amorphous Zr₄₃Ta₃₇Hf₁₃Si₇ oxide", "nominal_atomic_percent": {"Hf": 4.08, "O": 68.6, "Si": 2.2, "Ta": 11.62, "Zr": 13.5}, "how_its_cells_were_made": "The learned potential PET-MAD-S 1.6 cooled 6 melts of about 102 atoms (starting temperature 4200 to 4500 K) at 93 to 99 K/ps, with its pressure corrected to DFT's, to 45% of their starting temperature, and then to 300 K in a few ps. VASP, in r²SCAN+rVV10 without spin, then relaxed each glass's atoms and volume at 0 K. Springs kept the hot anions from pairing. So fast a quench leaves more disorder than a real glass has, and the composition may really crystallise or unmix.", "cell": "Number 4 of 6. One cell's values scatter about the glass's.", "atoms_in_the_cell": {"Hf": 4, "O": 70, "Si": 2, "Ta": 12, "Zr": 14}, "structure": {"method": "A learned potential's quench, last relaxed in r²SCAN+rVV10 by our DFT code.", "cubic_cell_side_angstrom": 10.986, "positions_angstrom": {"Hf": [[9.45, 6.6, 1.29], [4.1, 6.97, 9.14], [2.38, 3.17, 7.01], [9.15, 3.13, 9.19]], "O": [[8.13, 8.59, 5.29], [2.18, 4.22, 3.58], [1.85, 4.0, 8.65], [9.77, 10.36, 7.1], [10.74, 5.56, 4.56], [0.16, 7.3, 6.76], [1.83, 9.68, 7.18], [5.0, 9.88, 10.53], [10.92, 3.05, 10.43], [1.91, 7.49, 3.13], [6.24, 1.42, 9.7], [0.02, 5.21, 0.83], [7.51, 6.39, 3.76], [7.33, 10.44, 7.74], [4.31, 2.04, 3.97], [8.05, 10.16, 2.89], [3.65, 3.55, 1.53], [0.37, 9.21, 4.75], [5.65, 9.41, 6.18], [3.34, 9.26, 4.61], [3.69, 7.36, 7.2], [1.64, 1.64, 4.34], [7.39, 2.5, 2.64], [4.79, 5.16, 8.23], [2.7, 0.46, 10.21], [7.91, 3.76, 4.86], [0.49, 3.21, 5.96], [7.42, 1.04, 4.9], [9.2, 2.86, 7.1], [6.15, 4.51, 1.65], [6.48, 2.09, 7.07], [5.83, 8.34, 3.52], [1.95, 1.26, 7.61], [8.87, 4.88, 2.2], [8.8, 6.64, 10.33], [2.5, 5.08, 6.21], [8.29, 8.14, 8.36], [8.99, 1.15, 8.92], [9.62, 1.38, 1.35], [8.31, 3.21, 0.08], [5.2, 1.01, 1.19], [10.97, 7.9, 0.82], [4.0, 9.3, 1.89], [10.75, 8.74, 8.8], [2.94, 5.51, 10.5], [2.62, 0.81, 1.95], [4.15, 6.44, 2.02], [10.35, 4.8, 8.83], [10.03, 0.99, 5.14], [0.71, 6.68, 9.66], [7.33, 3.96, 8.7], [4.48, 3.4, 6.49], [2.73, 8.34, 9.81], [5.58, 4.47, 4.44], [1.04, 2.59, 1.71], [8.9, 5.86, 6.9], [3.89, 2.33, 8.69], [5.76, 8.3, 8.69], [10.86, 10.79, 2.68], [1.65, 9.69, 0.98], [10.22, 2.83, 3.6], [6.27, 6.68, 6.41], [7.54, 9.82, 10.26], [9.66, 7.84, 2.94], [10.85, 10.47, 10.42], [7.63, 7.71, 1.37], [4.25, 10.81, 8.1], [3.79, 6.61, 4.63], [5.47, 6.54, 10.62], [5.33, 3.74, 10.43]], "Si": [[3.1, 0.91, 8.69], [0.18, 2.13, 4.76]], "Ta": [[3.84, 10.79, 0.81], [5.59, 3.37, 8.46], [0.94, 4.81, 10.08], [2.76, 2.52, 2.94], [0.2, 9.15, 6.56], [3.96, 8.0, 3.28], [4.4, 5.1, 0.76], [0.97, 8.67, 10.37], [7.2, 4.66, 3.29], [7.72, 8.38, 3.39], [7.0, 8.3, 6.81], [6.01, 10.66, 9.14]], "Zr": [[0.62, 0.66, 1.02], [8.45, 1.06, 6.68], [3.7, 9.24, 6.52], [9.24, 10.18, 9.12], [5.92, 2.49, 5.09], [10.11, 3.36, 1.47], [1.68, 5.84, 4.5], [9.91, 6.75, 8.36], [0.45, 8.86, 2.74], [4.59, 5.52, 6.08], [6.49, 2.59, 0.71], [8.86, 0.95, 3.28], [7.1, 7.76, 10.35], [9.58, 4.48, 5.77]]}}, "density": {"method": "The volume that VASP's r²SCAN+rVV10 gave after the learned potential's quench.", "known_error": "It was 4% from the measured density (root mean square) in 45 oxide glasses and dense films.", "g_per_cm3": 6.69}, "thermal_conductivity": {"method": "Calculated by the harmonic theory of Allen and Feldman, in r²SCAN+rVV10 without spin, by our plane-wave PAW DFT code. That relaxed the cell's atoms again at its volume, to 0.003 eV/Å, and found its force constants by perturbation theory, at 500 eV and Γ. They were interpolated to 4×4×4 wavevectors, with the long-ranged forces of the Born charges. A mode's diffusivity sums its couplings to the others by the heat flux, and we gave that sum's delta function a Gaussian's standard deviation of 1.1 meV, which is four spacings of the lower half of the modes. The modes have Bose–Einstein statistics, and the structure is frozen at every temperature. Anharmonicity, the long free paths of sound waves, any electrons' heat and a film's interfaces are left out.", "known_error": "It usually reads low, and it failed its check on films. For about 55 bulk oxide glasses at room temperature, it gave a median 0.8 of the measured value, and 0.65 to 1.1 for eight in ten. About a quarter of those were measured as diffusivities, which we multiplied by our own heat capacities. For 19 oxide and nitride films the median was 0.8 too, but that range was 0.5 to 1.6, and it predicted the changes between one laboratory's films no better than assuming none. In–Zn and In–Ga–Zn oxides read 0.45 to 0.75, and no oxide of Hf or Zr could be checked. Other temperatures are nearly unchecked, and the cold values can be much lower still, as Si₃N₄'s was at 100 K.", "at_300_k_w_per_m_k": 0.807, "along_x_y_and_z_at_300_k_w_per_m_k": [0.817, 0.786, 0.818], "by_temperature_w_per_m_k": {"100 K": 0.393, "150 K": 0.549, "200 K": 0.663, "250 K": 0.746, "300 K": 0.807, "400 K": 0.885, "500 K": 0.93, "600 K": 0.957}}, "dielectric_response": {"method": "Perturbation theory in r²SCAN+rVV10 by our DFT code, on a shifted 2×2×2 mesh, with the ions' part from the harmonic modes at Γ. One soft mode can dominate that part in a cell.", "known_error": "These weren't themselves checked against measurements. In 356 oxide cells both constants were a median 2% above those of a method in VASP, whose static constant erred by about 25% against measured oxides. That one was 1.6 to 1.8 times too high for five of nine films with much La or Zr, and only 0.4 to 0.6 of the four highest measured constants, those of Nb₂O₅, SrTa₂O₆, LaLuO₃ and a bismuth borate.", "electronic_dielectric_constant": 4.39, "static_dielectric_constant": 19.7, "mean_born_charges_e": {"Hf": 5.16, "O": -2.52, "Si": 3.5, "Ta": 6.42, "Zr": 5.13}}, "run_times": ["r²SCAN+rVV10 relaxation, perturbation theory with a field and Allen–Feldman sums in our DFT code (102 atoms): 626 s on 16 vCPUs (AMD EPYC)."]}